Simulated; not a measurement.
{"formula": "MnCo5", "space_group": "P-62m", "property": "Bader charges", "method": {"name": "r²SCAN, with Bader's analysis of the density", "program": "our DFT code", "known_error": "In our tests on over 100 crystals, our DFT code's and VASP's mean charges of an element differed by 0.01 e in the median, and by about 0.3 e at most, in perchlorates, where our DFT code's match a calculation with all the electrons."}, "notes": ["Sites are numbered by element in the order of the structure's list, and are given only where an element's atoms differ by 0.05 e or more.", "A Bader charge is not an oxidation state: in a salt it's usually smaller, and in an alloy it also counts how the atoms share the space.", "Our own script averages the atoms' charges, and gives any maximum of the density on a bond between two like atoms of a non-metal or metalloid to those atoms.", "Electrons between the atoms, as in an electride, count as an atom's unless the density has a maximum there.", "The remaining notes are on the crystal's structure and ground state.", "r²SCAN puts the magnetic metals Cr, Fe and Co too low in energy beside many of their compounds, so one that has been made can seem unstable, most of all where that element is among its competing phases.", "r²SCAN can give a metal moments that are too large, or that the real one lacks, and can choose the wrong order."], "structure": {"cell": {"a": 4.308, "c": 4.198}, "sites": [["Mn", "1a", 0, 0, 0], ["Co", "2c", "1/3", "2/3", 0], ["Co", "3g", 0.336, 0, 0.5]], "relaxed_in": "r²SCAN", "starting_structure": "a calculated one from the Alexandria database"}, "values": {"mean_charges_e": {"Mn": 0.47, "Co": -0.09}, "charges_of_unlike_sites_e": {"Co1": -0.14, "Co2": -0.07}, "mean_basin_volumes_Å3": {"Mn": 10.4, "Co": 11.4}}, "ground_state": {"method": "r²SCAN", "program": "our DFT code", "energy_above_hull_meV_per_atom": 160, "magnetic_order": "ferromagnetic"}, "run_times": {"this_property": ["Our DFT code, r²SCAN single point with Bader charges (6 atoms, 12×12×12 k-mesh, spin-polarised): 1.8 min on 4 vCPUs (AMD EPYC)."]}}